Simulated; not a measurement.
{"formula": "CeS3", "space_group": "Cmcm", "property": "effective masses", "method": {"name": "r²SCAN+rVV10 without spin–orbit coupling or phonons, as the bare bands' conductivity masses, averaged over each edge's carriers at 300 K", "program": "The DFT code and BoltzTraP2 26.3.1"}, "notes": ["The layers lie in the ac plane.", "A carrier's mass is the harmonic mean over directions.", "The distance to the next band is the least at one k-point, among the states within 0.1 eV of the edge.", "Values are capped at 50 mₑ. A heavier mass is only rough, and the interpolation's noise can make it far too light.", "Coordinates of k are in the reciprocal axes of the conventional cell.", "The remaining notes are on the crystal's structure and ground state.", "r²SCAN leaves the 4f electron of trivalent Ce at the Fermi level, which can make an insulator a metal. A partly filled 4f shell has several states in r²SCAN, and a calculation can end in one that is up to 0.1 eV per atom above the lowest."], "caution": "Some of these results are doubtful; see the notes after them.", "values": {"electron_mass_mₑ": 16, "electron_masses_by_direction_mₑ": {"along c": 7.8, "along a": 21, "along b": "over 50"}, "electron_mass_within_layers_mₑ": 11, "electron_density_of_states_mass_mₑ": 28, "effective_density_of_conduction_states_at_300_K_per_cm3": 3.8e+21, "conduction_bottom_at": "near k = (0, 0.92, 0.31)", "distance_to_the_next_conduction_band_eV": 0.0, "hole_mass_mₑ": 2.7, "hole_masses_by_direction_mₑ": {"along a": 1.5, "along c": 2.5, "along b": 38}, "hole_mass_within_layers_mₑ": 1.9, "hole_density_of_states_mass_mₑ": 3.5, "effective_density_of_valence_states_at_300_K_per_cm3": 1.6e+20, "valence_top_at": "zone-boundary point k = (0, 1, 0)", "distance_to_the_next_valence_band_eV": 0.28}, "structure": {"cell": {"a": 5.424, "b": 18.162, "c": 4.043}, "sites": [["Ce", "4c", 0, 0.1748, 0.25], ["S", "4c", 0, 0.719, 0.25], ["S", "8g", 0.1894, 0.9149, 0.25]], "relaxed_in": "r²SCAN+rVV10", "starting_structure": "a calculated one from the Alexandria database"}, "ground_state": {"method": "r²SCAN+rVV10", "program": "dft", "energy_above_hull_meV_per_atom": 6, "magnetic_order": "none"}, "notes_on_the_results": {"notes": ["Electrons, whose edge lies at a point near k = (0, 0.92, 0.31): 7.76 mₑ along c, 20.8 along a and 190 along b, with a harmonic mean of 16.5. Within the layers the mass runs from 7.76 mₑ along c to 20.8 along a, with a harmonic mean of 11.3. Their density-of-states mass, with all bands and valleys, is 28.5 mₑ. At the edge's own wavevector, the next band lies 0.02 eV higher. Among the states within 0.1 eV of the edge, that vertical distance falls to zero.", "HSE06 puts the conduction bottom near k = (0, 0, 0.29), so the electrons' masses may differ from these.", "The gap of these bands, 0.64 eV, is well under HSE06's with spin–orbit coupling, 1.33, so their edges may be other states than the real ones, or have other shapes.", "The conduction band may be cerium's 4f, which r²SCAN misplaces.", "The remaining notes are on the crystal's structure and ground state.", "The crystal lies 6 meV per atom above another structure of this formula, one built by analogy with a form of US₃, in space group P2_1/m.", "At its size, the gap in r²SCAN+rVV10 is typically 20 to 40% too narrow, by our tests, and can be under half the real one.", "Its Ce comes out tetravalent, with no moment, which is doubtful in a compound without N, O, F or Cl: in our tests Ce was trivalent in all 30 such compounds that had a gap and a measured structure, though most of their formulas ask for that. So the real crystal, if it exists, may have moments on Ce, and then a narrower gap or none, whatever the method's usual error."], "on_the_method": {"known_error": "We have no test on bands as narrow as its electrons', whose masses depend strongly on the functional, and whose real carriers often hop as small polarons."}}, "run_times": {"this_property": ["r²SCAN+rVV10 single point with band energies, 3 runs (8 atoms, 120 k-points): from 8 s (bands at 1 k-point) to 11 s (bands at 60 k-points) on 4 vCPUs (AMD EPYC), summing to 29 s.", "r²SCAN+rVV10 single point with band energies, 3 runs (8 atoms, 120 k-points): from 8 s (bands at 260 k-points) to 12 s (bands at 320 k-points) on 16 vCPUs (AMD EPYC), summing to 29 s.", "BoltzTraP2, band interpolation and Boltzmann transport (8 atoms, 14 bands, 320 irreducible k-points): 8 s on 4 vCPUs (AMD EPYC).", "Together these used 10 vCPU-minutes."]}}